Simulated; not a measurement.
{"formula": "CuSnF6", "space_group": "C2/c", "property": "lattice thermal conductivity", "of": {"temperature_K": 600}, "method": {"name": "the phonons' Boltzmann equation with three-phonon, four-phonon and isotope scattering but none by spins, and wave-like tunnelling between branches, on forces from r²SCAN", "program": "The DFT code, phono3py 4.13 and FourPhonon 1.3, with our own scripts for the force constants", "known_error": "In our tests near 300 K, some in PBEsol, crystals that were too anharmonic for this method or had imaginary modes came out at 0.3 to 4 times the measured value."}, "notes": ["The crystal is taken as perfectly ordered, and any mixing of its elements on one kind of site, as in a solid solution, would usually lower the conductivity, and greatly if their masses differ widely.", "The forces are those of the ferromagnetic state that was calculated, at 0 K. Heat that the spins carry is left out, and so is their scattering of phonons. That scattering would lower the lattice's part, above all where the spins are disordered. In our test at 300 K, MnF₂, MnO and MnTe, and NiO and Fe₂O₃ with a U, came out at 0.7 to 1.4 times their measured conductivities, but Cr₂O₃ at 3.4 times.", "An element's sites are numbered in the order in which the structure lists them.", "Wavevectors q are in the reciprocal axes of the conventional cell.", "The values leave out spin–orbit coupling.", "The remaining notes are on the crystal's structure and ground state.", "r²SCAN can choose the wrong magnetic order, or give one to a crystal that really has none."], "caution": "Some of these results are doubtful; see the notes after them.", "structure": {"cell": {"a": 5.052, "b": 8.542, "c": 9.515, "beta": 94.5}, "sites": [["Cu", "4e", 0, 0.3278, 0.25], ["Sn", "4a", 0, 0, 0], ["F", "8f", 0.1371, 0.1676, 0.3775], ["F", "8f", 0.1607, 0.1538, 0.8835], ["F", "8f", 0.166, 0.4864, 0.3732]], "relaxed_in": "r²SCAN", "starting_structure": "a calculated one from the Alexandria database"}, "values": {"conductivity_W_per_m_K": null}, "ground_state": {"method": "r²SCAN", "program": "dft", "energy_above_hull_meV_per_atom": 7, "magnetic_order": "ferromagnetic", "kind_of_order_is_decided_in_this_method": false}, "notes_on_the_results": {"notes": ["The conductivity isn't settled, since at 600 K the calculated widths of its phonons are on average 8.5% of their frequencies, and we trust this perturbation theory only up to 8%. The fitted force constants give no imaginary phonon.", "The solution itself came to 1.67 W/(m K), as a mean over directions. That and the figures below may be far off, and count as no values. In our tests, crystals that were too anharmonic mostly came out at 0.4 to 0.9 times their measured conductivities, but CuI at 4 times. The force constants were fitted to the forces in 22 randomly displaced supercells, with Born charges found by perturbation theory with PBEsol+U, on the crystal as relaxed in that, with a U of 7 eV on Cu.", "By direction, the solution came to 1.53 W/(m K) along a, 1.58 along b and 1.84 along c, and its principal values are 1.33, 1.58 and 2.09. The lowest lies 31° from a.", "The heat capacity is 3.08 MJ/(m³ K). In displacements as large as classical thermal motion's, the cubic forces are 28% of the harmonic ones. The strongest bonds set that figure, which says little of a loosely held atom. Over all the modes, most of which carry little heat, the phonons' widths are on average 8.5% of their frequencies. Four-phonon collisions make 19% of the scattering of those that carry the heat.", "Half of the heat is carried by phonons below 55 cm⁻¹, and nine tenths below 214, in a spectrum that reaches 639. Half is carried by free paths of over 5.0 nm, in modes that hold 1.3% of the heat capacity. Half is carried by phonons that are faster than 2.1 km/s, and half by those that live longer than 2.3 ps. These medians follow whichever modes still carry the heat, so more scattering can raise them.", "By frequency, in steps of 50 cm⁻¹ from zero, the shares of the heat are 45, 35, 6, 3, 2, 1, 1, 1, 1 and 1%, with 5% above 500. By branch, counted from the lowest at each wavevector, the first 6 carry 24, 19, 23, 6, 6 and 3%, and the other 42 together 19%.", "These are the 8 modes with the largest shares of the heat on this mesh of 450 wavevectors, each with its number of equivalent wavevectors, its frequency, speed and lifetime, and their joint share: branch 3 at q = (0, 0, 1/5), ×2, 33 cm⁻¹, 4.9 km/s, 10 ps, 3.5%; branch 3 at q = (1/9, 0, 0), ×2, 27 cm⁻¹, 4.0 km/s, 13 ps, 3.1%; branch 3 at q = (0, 1/5, 0), ×2, 28 cm⁻¹, 3.5 km/s, 13 ps, 2.6%; branch 1 at q = (1/9, 0, 0), ×2, 16 cm⁻¹, 2.1 km/s, 33 ps, 2.2%; branch 1 at q = (1/9, 1/5, 0), ×4, 24 cm⁻¹, 2.1 km/s, 15 ps, 1.9%; branch 3 at q = (1/9, 1/5, 0), ×4, 37 cm⁻¹, 3.5 km/s, 5.3 ps, 1.7%; branch 2 at q = (0, 1/5, 1/5), ×4, 26 cm⁻¹, 2.4 km/s, 9.3 ps, 1.5%; branch 1 at q = (1/9, 0, −1/5), ×2, 19 cm⁻¹, 2.3 km/s, 20 ps, 1.4%. The modes nearest Γ also stand for the longer waves that the mesh misses, so their shares, and those of the lowest frequencies, depend on the mesh. The four-phonon rates are sampled at random, so the lifetime and share of a mode that is scattered mostly that way can be far off.", "It would be 17% higher without four-phonon scattering, the same with one isotope of each element, and the same by relaxation times, which treat every collision as resisting the flow. Tunnelling between modes gives 35% of it, or 0.59 W/(m K), which is left out of the shares of the heat above. Our own correction for the longest sound waves, which phono3py's mesh samples poorly, gives 8% of the conductivity. In grains of 100 nm, whose walls scatter every phonon, it is 1.54 W/(m K), or 92% as much. That includes 0.59 W/(m K) of tunnelling, which was calculated again with the walls' scattering added to the modes' widths. Of the heat in those grains, tunnelling aside, half is carried below 59 cm⁻¹ and nine tenths below 244, and the lowest three branches carry 62%. With tunnelling, the conductivity within such a grain is 1.38 W/(m K) along a, 1.47 along b and 1.72 along c. Tunnelling isn't calculated again for the mean values without four-phonon scattering and with one isotope of each element, but is held at 0.59 W/(m K).", "By the fitted force constants, the lowest optical mode at Γ is 57 cm⁻¹, moving the atoms mostly along b, with 53% of its kinetic energy on F (20% on F2 and 18% on F1) and 44% on Sn; and the lowest mode of the waves that double the cell, at q = (0, 0, 1/2), is 37 cm⁻¹, moving the atoms mostly along b, with 47% of its kinetic energy on F (16% on F2 and 15% on F1), 39% on Sn and 14% on Cu. Under 40 cm⁻¹ the fit can be off by tens of cm⁻¹, and can hide a weak instability. A mode can be low because its atoms are heavy, so these shares needn't show which atom is held most loosely.", "At 600 K its phonons are strongly damped. Heat then also shifts their frequencies, which is left out, and can change the value by a third or more.", "A separate calculation of its harmonic spectrum, by frozen waves, found no imaginary mode at its own wavevectors.", "The remaining notes are on the crystal's structure and ground state.", "The crystal's relaxation began in space group P-31c with 16 atoms in the primitive cell, and didn't keep that symmetry.", "The crystal lies 7 meV per atom above another structure of this formula, a measured one (COD 8103869) in space group P-1.", "The magnetic order is undecided, since the lowest states are too close to rank with confidence.", "The gap depends on the order: in r²SCAN and on the same k-points, another state, with opposed spins and no net moment, has a gap that is 0.18 eV wider.", "Without a U, the gap in r²SCAN of a compound with moments on an open d shell can be several times too narrow."]}, "run_times": {"this_property": ["Drawing of randomly displaced supercells: 4 s on 4 vCPUs (AMD EPYC).", "r²SCAN single point, 26 runs (spin-polarised): from 67 s (192 atoms, 4 k-points) to 12 min (320 atoms, 2×2×2 k-mesh) on 16 vCPUs, summing to 2.1 h.", "PBEsol+U single point, 3 runs (spin-polarised): from 12 s (16 atoms, 180 k-points) to 40 s (64 atoms, 18 k-points) on 16 vCPUs, summing to 78 s.", "PBEsol+U search for the lowest filling of the orbitals (64 atoms, 6 k-points, spin-polarised, light settings): 14 min on 16 vCPUs (Intel Xeon).", "PBEsol+U relaxation, 2 runs (64 atoms, spin-polarised): 61 s (54 k-points, 2 steps) and 92 s (18 k-points, 8 steps) on 16 vCPUs.", "PBEsol+U single point with band energies, 2 runs (16 atoms, 180 k-points, spin-polarised): 10 s (bands at 10 k-points) and 18 s (bands at 79 k-points) on 16 vCPUs.", "PBEsol+U DFPT permittivity and Born charges with their ground state (16 atoms, 42 k-points, further k-points of its own for the field's response, spin-polarised): 80 s on 16 vCPUs (Intel Xeon).", "phono3py and FourPhonon, phonon Boltzmann transport with three-phonon scattering and randomly sampled four-phonon processes, after a fit of force constants to given forces (16 atoms, 450 three-phonon q-points): 6.2 min on 16 vCPUs (Intel Xeon).", "Together these used 41 vCPU-hours."]}}